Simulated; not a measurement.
{"formula": "Ta3O6N", "space_group": "Cm", "property": "Pockels effect", "method": {"name": "r²SCAN perturbation theory for χ⁽²⁾, the Raman tensors, the Born charges and the vibrations at Γ, in a clamped cell at 0 K and at low optical frequency", "program": "The DFT code, with our own scripts for combining those by Veithen, Gonze and Ghosez's formula", "known_error": "In our tests of χ⁽²⁾, from which the electrons' part follows, on 17 crystals with gaps over 1.5 eV in r²SCAN, a main entry was typically 15% from the one measured with infrared light and at worst 3 times it, in NaNO₂, and small entries were far rougher."}, "notes": ["The electrons' response keeps r²SCAN's own gap, which is about 2.5 eV on its k-mesh, though a mesh can miss the band edges. The electrons' part of r doesn't rest on the vibrations, and is given for its own best directions.", "Here x lies along a, and z is normal to a and b.", "The values leave out spin–orbit coupling.", "The remaining notes are on the crystal's structure and ground state.", "The gap in r²SCAN is typically 20 to 30% too narrow, by our tests."], "structure": {"cell": {"a": 20.724, "b": 3.855, "c": 11.924, "beta": 120}, "sites": [["Ta", "2a", 0, 0, 0], ["Ta", "2a", 0.0238, 0, 0.7457], ["Ta", "2a", 0.1027, 0, 0.3717], ["Ta", "2a", 0.2098, 0, 0.7411], ["Ta", "2a", 0.6284, 0, 0.0036], ["Ta", "2a", 0.7354, 0, 0.3705], ["Ta", "2a", 0.8113, 0, 0.0002], ["Ta", "2a", 0.8391, 0, 0.7391], ["Ta", "2a", 0.9199, 0, 0.373], ["O", "2a", 0.0184, 0, 0.3846], ["O", "2a", 0.0474, 0, 0.1844], ["O", "2a", 0.1269, 0, 0.7587], ["O", "2a", 0.1661, 0, 0.5629], ["O", "2a", 0.2104, 0, 0.37], ["O", "2a", 0.2946, 0, 0.9596], ["O", "2a", 0.3216, 0, 0.7477], ["O", "2a", 0.4187, 0, 0.3721], ["O", "2a", 0.5175, 0, 0.0019], ["O", "2a", 0.5477, 0, 0.7915], ["O", "2a", 0.6287, 0, 0.3742], ["O", "2a", 0.6715, 0, 0.1816], ["O", "2a", 0.7153, 0, 0.9959], ["O", "2a", 0.7904, 0, 0.559], ["O", "2a", 0.8199, 0, 0.3586], ["O", "2a", 0.8718, 0, 0.1776], ["O", "2a", 0.8957, 0, 0.9591], ["O", "2a", 0.9689, 0, 0.5671], ["N", "2a", 0.0923, 0, 0.969], ["N", "2a", 0.7481, 0, 0.7832], ["N", "2a", 0.9438, 0, 0.7915]], "relaxed_in": "r²SCAN", "starting_structure": "a calculated one from the Materials Project"}, "values": {"largest_r_pm_per_V": null, "largest_n3r_pm_per_V": null, "largest_n3r_over_the_permittivity_along_the_field_pm_per_V": null, "largest_electrons_part_pm_per_V": 0.58, "refractive_indices_for_light_polarised": {"at θ = 23° from z and φ = 0° from x": 2.273, "along b": 2.282, "at θ = 67° from z and φ = 180° from x": 2.284}}, "ground_state": {"method": "r²SCAN", "program": "dft", "energy_above_hull_meV_per_atom": 9, "magnetic_order": "none"}, "notes_on_the_results": {"notes": ["No r is given. A vibration at Γ is imaginary, at 35i cm⁻¹, so in r²SCAN the crystal would distort, unless zero-point motion or heat holds it. The ions' response is given only at a minimum. That vibration's kinetic energy is 98% Ta. Moving the atoms along the vibration at 35i cm⁻¹ would lower the space group to P1."]}, "run_times": {"this_property": ["r²SCAN DFPT Raman tensors and χ⁽²⁾ with their ground state (30 atoms, 24 k-points, further k-points of its own for the field's response): 8.8 min on 16 vCPUs (Intel Xeon).", "r²SCAN DFPT Γ-point phonons, permittivity and Born charges with their ground state (30 atoms, 40 k-points, further k-points of its own for the field's response): 3.5 min on 16 vCPUs (AMD EPYC).", "r²SCAN DFPT Γ-point phonons with their ground state (30 atoms, 144 k-points): 22 min on 16 vCPUs (AMD EPYC).", "Together these used 9.1 vCPU-hours."]}}